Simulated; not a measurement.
{"formula": "Sc6PtBi2", "space_group": "P-62m", "property": "magnetic ground state among collinear orders", "method": {"name": "r²SCAN", "program": "dft", "known_error": "On metals with no moment on V to Ni or in an f shell in our tests, it told rightly whether a magnet has a net moment or is an antiferromagnet in 4 of 7, gave moments to 7 of 18 that have no magnetic order, and made weak magnets' moments several times too large. Its competing phases and elements may have used any of our builds. Put on one zero, their energies agreed within 0.13 meV per atom in nine of ten, but about one magnetic run in fifty ended in another state."}, "notes": ["The moments are spins alone, and a site's is that within a sphere whose radius is about 0.4 of its atom's shortest bond.", "A label such as Sc1 counts that element's sites, in the structure's order.", "The values with spin–orbit coupling rest on a further run, with no atom moved and the spins started along c. All the others leave it out.", "The polarisation is averaged over about 0.1 eV.", "r²SCAN can give a metal moments that are too large, or that the real one lacks, and can choose the wrong order."], "caution": "Some of these results are doubtful; see the notes after them.", "values": {"magnetic_order": "ferromagnetic", "kind_of_order_is_decided_in_this_method": true, "net_moment_μB_per_formula_unit": 4.22, "magnetisation_T": 0.23, "site_moments_μB": {"Sc1": 0.44, "Sc2": 0.33, "Pt": 0.12, "Bi": -0.04}, "spin_polarisation_at_fermi_level_percent": 41, "with_spin_orbit": {"sizes_of_spin_moments_μB": {"Sc": {"from": 0.33, "to": 0.44}}, "net_spin_moment_μB_per_formula_unit": 4.22}, "without_it_on_the_same_k_points": {"sizes_of_spin_moments_μB": {"Sc": {"from": 0.33, "to": 0.44}}, "net_spin_moment_μB_per_formula_unit": 4.22}, "list_of_orders": [{"order": "parallel spins", "energy_meV_per_magnetic_atom": 0}, {"order": "spins opposed in none of the Sc2–Sc2 pairs at 3.98 Å and 1/3 of the Sc1–Sc1 pairs at 4.18 Å (0.3 μB on only 2/3 of the Sc)", "energy_meV_per_magnetic_atom": 13.4}, {"order": "spins opposed in none of the Sc2–Sc2 pairs at 3.98 Å and 2/3 at 5.28 Å (0.3 μB on only 2/3 of the Sc)", "energy_meV_per_magnetic_atom": 13.5}]}, "structure": {"cell": {"a": 7.825, "c": 3.982}, "sites": [["Sc", "3f", 0.3911, 0, 0], ["Sc", "3g", 0.7619, 0, 0.5], ["Pt", "1a", 0, 0, 0], ["Bi", "2d", "1/3", "2/3", 0.5]], "relaxed_in": "r²SCAN", "starting_structure": "a calculated one from the Alexandria database"}, "ground_state": {"method": "r²SCAN", "program": "dft", "energy_above_hull_meV_per_atom": 14}, "notes_on_the_results": {"notes": ["By their coarse meshes of k-points, the list's energies can be several meV off.", "This is the lowest state found from 11 collinear starts. The list's distances and energies, per Sc, are from rougher runs with fewer k-points, on the structure relaxed from parallel spins. With the two compared states relaxed and with the full k-points, the best other state lies 10.8 meV per Sc higher. The list leaves out further states, from +16.9 up."]}}